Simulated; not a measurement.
{"formula": "SrZnCoF6", "space_group": "P-31c", "property": "magnetic ground state among collinear orders", "method": {"name": "r²SCAN+U (U = 2.3 eV on Co)", "program": "dft", "known_error": "On oxides and halides with a U in our tests, it told rightly whether a magnet has a net moment or is an antiferromagnet in 158 of 184, missed measured ordered moments by 0.3 μB on average, and gave an order to 10 of 11 that really have none. Its competing phases and elements may have used one too. Put on one zero, their energies agreed within 0.13 meV per atom in nine of ten, but about one magnetic run in fifty ended in another state."}, "notes": ["The moments are spins alone, and a site's is that within a sphere whose radius is about 0.4 of its atom's shortest bond.", "This is the lowest state found from seven collinear starts.", "In our tests on five chlorides and bromides, the gap in r²SCAN with a U was up to 1.5 eV too narrow. We have tested no fluoride, whose gap may be several eV too narrow."], "caution": "Some of these results are doubtful; see the notes after them.", "values": {"magnetic_order": "ferromagnetic", "kind_of_order_is_decided_in_this_method": false, "net_moment_μB_per_formula_unit": 3.0, "magnetisation_T": 0.27, "site_moments_μB": {"Co": 2.65}}, "structure": {"cell": {"a": 5.343, "c": 10.37}, "sites": [["Sr", "2b", 0, 0, 0], ["Zn", "2c", "1/3", "2/3", 0.25], ["Co", "2d", "2/3", "1/3", 0.25], ["F", "12i", -0.0018, 0.3602, 0.6434]], "relaxed_in": "r²SCAN+U (U = 2.3 eV on Co)", "starting_structure": "a calculated one from the Alexandria database"}, "ground_state": {"method": "r²SCAN+U", "program": "dft", "energy_above_hull_meV_per_atom": 21}, "notes_on_the_results": {"notes": ["The lowest orders that were compared lie within 1 meV per magnetic atom of each other, so in this method the crystal would order only below about 10 K, if at all, unless other pairs of spins couple more strongly.", "The magnetic order is undecided, since the lowest states are too close to rank with confidence. One of them has opposed spins and no net moment, and the values are for another.", "The electrons with a U may settle in several states, and this is the lowest that a search found in this cell."]}}